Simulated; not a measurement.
{"formula": "GdNpO5", "space_group": "C2/c", "property": "refractive index and optical absorption", "method": {"name": "r²SCAN by independent particles, moved to HSE06's gap, without excitons, local fields, phonons or spin–orbit coupling", "program": "dft", "known_error": "We have no test on magnets, and in our tests on 54 other crystals with direct gaps over 1.2 eV, it missed the refractive index measured below the gap by 3% on average."}, "notes": ["The onsets share the error of HSE06's gap. In our three tests on gaps that end in an empty f level, HSE06 without spin–orbit coupling lay 0 to 1.1 eV above the measured optical gap.", "Coordinates of k are in the reciprocal axes of the conventional cell.", "The remaining notes are on the crystal's structure and ground state.", "The gap in r²SCAN is typically 20 to 30% too narrow, by our tests.", "With spin–orbit coupling a gap in r²SCAN is usually too narrow, so it needn't be nearer the real one than the gap without.", "r²SCAN can choose the wrong magnetic order, or give one to a crystal that really has none."], "caution": "Some of these results are doubtful; see the notes after them.", "structure": {"cell": {"a": 9.261, "b": 6.553, "c": 8.099, "beta": 115.95}, "sites": [["Gd", "4e", 0, 0.4568, 0.25], ["Np", "4a", 0, 0, 0], ["O", "4e", 0, 0.1086, 0.25], ["O", "8f", 0.0071, 0.2994, 0.9639], ["O", "8f", 0.2259, 0.0119, 0.6162]], "relaxed_in": "r²SCAN", "starting_structure": "a guess, made by putting other elements into another crystal's structure, and relaxing or resizing it with learned potentials"}, "values": {"refractive_index_at_long_wavelengths": 2.13, "electronic_permittivity": 4.54, "refractive_index_at_589_nm": 2.22, "refractive_index_at_589_nm_by_polarisation": {"along c": 2.11, "perpendicular to the bc plane": 2.23, "along b": 2.3}, "birefringence_at_long_wavelengths": 0.18, "birefringence_at_589_nm": 0.19, "abbe_number": 16, "onset_of_direct_absorption_at_1_per_μm_eV": 3.23, "onset_above_band_gap_eV": 0.23, "onset_of_direct_absorption_at_10_per_μm_eV": 3.96, "direct_absorption_at_589_nm_per_μm": 0, "efficiency_of_an_ideal_solar_cell_0.5_μm_thick_by_direct_absorption_percent": 2.7}, "ground_state": {"method": "r²SCAN", "program": "dft", "energy_above_hull_meV_per_atom": 27, "magnetic_order": "antiferromagnetic", "kind_of_order_is_decided_in_this_method": false}, "notes_on_the_results": {"notes": ["Every transition is moved up by 1.68 eV, which makes the least direct gap 3.02 eV, as in HSE06. That is also its band gap, to within 0.02 eV.", "The transition across r²SCAN's least direct gap, at a point near k = (0.35, 0, 0.02), is forbidden or nearly so: its Kane energy 2|p|²/m is under 0.01 eV. No transition at that point up to 3.0 eV higher has a mean Kane energy of 1 eV.", "The polarisations' onsets lie close together: their spread, from where one reaches 1 per μm to where all do, is 0.08 eV.", "Up to 10 eV, the mean ε₂, smoothed by 0.1 eV, has peaks of 4.0 at 4.2 eV, 5.0 at 7.3 eV and 3.9 at 8.2 eV.", "Sunlight (AM1.5G) offers 1.9 mA/cm² above the band gap of 3.00 eV, of which a film 500 nm thick on a mirror, with no reflection at its front, absorbs 1.1. With only the radiative loss of a perfect absorber with that gap, a film's efficiency would be 2.7%. That is as uncertain as the absorption near the edge.", "The shift exceeds the gap that it corrects, so the strength of the absorption near the edge is uncertain. Where that absorption is strong, the index is uncertain too, even at long wavelengths. In a magnet one shift for all transitions is crude, and those within an ion's own shell, which colour many such crystals, are missing. If p, d or f levels of Np form a band edge, spin–orbit coupling mixes them, which can brighten a weak or forbidden transition, though not one that parity forbids. r²SCAN misplaces the f levels of Gd and Np, so the transitions from or to them are unreliable.", "Spin–orbit coupling, which is left out, narrows the band gap by an estimated 0.33 eV, and may move the onsets by as much. The Abbe number would be lower, with the edge so near to blue light. A solar cell's efficiency could be far from this one.", "The remaining notes are on the crystal's structure and ground state.", "The magnetic order is undecided, since the lowest states are too close to rank with confidence."]}, "run_times": {"this_property": ["HSE06 single point with band energies (14 atoms, 45 k-points, bands at 7 k-points, spin-polarised): 6.3 min on 16 vCPUs (Intel Xeon).", "r²SCAN single point with independent-particle optics, 2 runs (14 atoms, 189 k-points, spin-polarised): 80 s (1 k-point for the optics, 67 empty bands) and 14 min (94 empty bands, k·p interpolation between the k-points) on 16 vCPUs (Intel Xeon).", "Together these used 5.7 vCPU-hours."]}}